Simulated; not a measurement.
{"formula": "V6MoRu5", "space_group": "Cmmm", "property": "magnetic moments under pressure", "method": {"name": "r²SCAN, from cells of slightly less and more volume with the shape and atoms relaxed, at 0 K", "program": "dft", "known_error": "In our tests of r²SCAN on three strongly magnetic metals, the net moment's fall with pressure was within 12% of the measured one in two of them, but three times too small in YFe₂, and in 29 crystals whose d ln m/d ln V was 1 or more, another meta-GGA found no magnetic order in half, and typically differed by a factor of two in the rest."}, "notes": ["The remaining notes are on the crystal's structure and ground state.", "r²SCAN can give a metal moments that are too large, or that the real one lacks, and can choose the wrong order."], "structure": {"cell": {"a": 4.241, "b": 12.755, "c": 6.004}, "sites": [["V", "4k", 0, 0, 0.2483], ["V", "8n", 0, 0.3354, 0.2488], ["Mo", "2b", 0.5, 0, 0], ["Ru", "2c", 0.5, 0, 0.5], ["Ru", "4i", 0, 0.1696, 0], ["Ru", "4j", 0, 0.1682, 0.5]], "relaxed_in": "r²SCAN", "starting_structure": "a calculated one from the Alexandria database"}, "values": {"log_moment_slope_with_log_volume": 4.41, "hydrostatic_bulk_modulus_GPa": 252}, "ground_state": {"method": "r²SCAN", "program": "dft", "energy_above_hull_meV_per_atom": 7, "magnetic_order": "ferromagnetic"}, "notes_on_the_results": {"notes": ["With 2% less and more volume (steps of 0.02 in ln V), and the shape and atoms relaxed, in the same magnetic order, the pressure changes by +5.27 and −4.79 GPa, which is a bulk modulus of 252 GPa. Each 1% of volume changes a by 0.34%, b by 0.33% and c by 0.34%.", "The integral of the spin density's size, which is 0.48 μB per atom, changes by −8.45% when squeezed and by +9.20% when stretched, so d ln m/d ln V is 4.41. The net moment changes by −0.125 and +0.120 μB per formula unit."]}, "run_times": {"this_property": ["r²SCAN relaxation in a fixed cell, 6 runs (12 atoms, 540 k-points, spin-polarised): from 20 s to 48 s (both of those: 2 steps) on 16 vCPUs, summing to 3.2 min."]}}